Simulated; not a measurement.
{"series": "Knocking Cl, kicked with any ligands of its own, off Si₀.₅Ge₀.₅(100)-(2×1), with one H on each dimer atom, along the normal, after a modification (6 in the cell, or 4.9 per nm²)", "what_changes": "the modifier, and with it the site", "about": "These values are gathered from the members' own records, and the series may have further members that aren't given here. A pair of members is compared in the methods that have both. The methods disagree on it if two put it in opposite orders, each by more than any stated margin, and it's otherwise too close to tell if one is within that margin. Signs are counted likewise. A percentage is null where the mean size is within the margin. Agreement between methods doesn't show that they're right.", "quantities": [{"quantity": "the least kick that takes it off, in eV", "methods_and_checks": ["Molecular dynamics in r²SCAN in VASP, on few k-points, with each threshold found to within 3%. Where surfaces are compared, each has one site, chosen for its few bonds to the host, and beside a foreign atom if any is. It needn't be the easiest site. A group's atoms all get the same velocity, and the threshold for a recoil of just one of them could be quite different. A sample was searched again in other functionals. Three thresholds in r²SCAN were checked against electron-beam damage. A threshold's largest part is the energy to free an atom, which was checked by 24 elements' cohesive energies, without zero-point or spin–orbit terms. In r²SCAN those are a mean of 0.36 eV (6%) off, and the differences between elements 0.51 eV (25%), of which 94% have the right sign. The three thresholds meet the marks that were set beforehand, and those differences miss theirs, of 20%. Neither check has a surface of this sort, so it's unchecked."], "members": [{"member": "H replaced by Cl: Cl from atom 78, with 1 bond to Ge", "r²SCAN": 3.92}, {"member": "added HCl: Cl from atom 76, with 1 bond to Si", "note": "Cl₃Si leaves.", "r²SCAN": 4.11}]}, {"quantity": "the frozen removal energy, in eV", "methods_and_checks": ["In VASP, on few k-points. The energy to take the kicked atoms far away with every atom frozen, theirs and the slab's, as single points on the r²SCAN structure. The slab and the free atoms are each neutral, and each the lowest that a few starting spins led to. The other methods start from r²SCAN's electronic states, and only rVV10 has long-range dispersion. Nothing relaxes, so it's more than a desorption energy. It can't be measured."], "members": [{"member": "H replaced by Cl: Cl from atom 78, with 1 bond to Ge", "r²SCAN": 3.58, "r²SCAN+rVV10": 3.69, "PBEsol": 3.83, "RPBE": 3.3, "HSE06": 3.56}, {"member": "added HCl: Cl from atom 76, with 1 bond to Si", "r²SCAN": 4.44, "r²SCAN+rVV10": 4.53, "PBEsol": 4.7, "RPBE": 4.16, "HSE06": 4.44}], "agreement": {"margin": 0.1, "all methods": {"on_each_member's_sign": {"agree": 2, "disagree": 0}, "on_each_pair's_order": {"agree": 1, "disagree": 0}}, "r²SCAN+rVV10 against r²SCAN": {"on_each_member's_sign": {"agree": 2, "disagree": 0}, "on_each_pair's_order": {"agree": 1, "disagree": 0}, "mean_difference": 0.1, "mean_absolute_difference_as_percent_of_the_mean_size": 2.5, "mean_absolute_difference_in_changes_between_members_as_percent_of_their_mean_size": 2.3}, "PBEsol against r²SCAN": {"on_each_member's_sign": {"agree": 2, "disagree": 0}, "on_each_pair's_order": {"agree": 1, "disagree": 0}, "mean_difference": 0.255, "mean_absolute_difference_as_percent_of_the_mean_size": 6.4, "mean_absolute_difference_in_changes_between_members_as_percent_of_their_mean_size": 1.2}, "RPBE against r²SCAN": {"on_each_member's_sign": {"agree": 2, "disagree": 0}, "on_each_pair's_order": {"agree": 1, "disagree": 0}, "mean_difference": -0.28, "mean_absolute_difference_as_percent_of_the_mean_size": 7.0, "mean_absolute_difference_in_changes_between_members_as_percent_of_their_mean_size": 0.0}, "HSE06 against r²SCAN": {"on_each_member's_sign": {"agree": 2, "disagree": 0}, "on_each_pair's_order": {"agree": 1, "disagree": 0}, "mean_difference": -0.01, "mean_absolute_difference_as_percent_of_the_mean_size": 0.2, "mean_absolute_difference_in_changes_between_members_as_percent_of_their_mean_size": 2.3}}}]}